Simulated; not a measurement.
{"formula": "BiCu2AlSe4", "space_group": "I-42m", "property": "Pockels effect", "method": {"name": "r²SCAN perturbation theory for χ⁽²⁾, the Raman tensors and the Born charges, and r²SCAN+rVV10 finite displacements for the vibrations at Γ, in a clamped cell at 0 K and at low optical frequency", "program": "The DFT code, with our own scripts for combining those by Veithen, Gonze and Ghosez's formula", "known_error": "In our tests on three crystals whose gaps in r²SCAN are under 1.5 eV, CdSe's r was 0.9 times the measured one, GaAs's 1.4 times, and CuCl's had the wrong sign."}, "notes": ["r is in Voigt's notation, with x, y and z along a, b and c. Symmetry gives the entries that aren't listed, and all change sign in the inverted crystal.", "Each largest value is over all polarisations of the light and directions of the field. The field's sense, which isn't given, is the one that makes r positive, and its parts' signs follow that.", "A field E changes the refractive index n by −n³rE/2.", "Copper's filled 3d levels lie too high in r²SCAN, which often makes the gap far too narrow, so the electrons' response may be several times too large.", "If spin–orbit coupling, which this response leaves out, makes the real gap narrower than r²SCAN's is without it, the electrons' response is probably larger, and if it closes or inverts the gap these values don't hold.", "The tests that give the known error had no compound of Bi.", "The remaining notes are on the crystal's structure and ground state.", "The ground state's two gaps alone don't show whether spin–orbit coupling has inverted the bands.", "r²SCAN+rVV10 puts Cu's and Ag's filled d levels too high, so such a compound's gap is typically 0.6 to 1.1 eV too narrow, and can close.", "With spin–orbit coupling a gap in r²SCAN+rVV10 is usually too narrow, unless the bands are inverted, so it needn't be nearer the real one than the gap without."], "structure": {"cell": {"a": 5.896, "c": 11.106}, "sites": [["Bi", "2a", 0, 0, 0], ["Cu", "4d", 0, 0.5, 0.25], ["Al", "2b", 0, 0, 0.5], ["Se", "8i", 0.2176, 0.2176, 0.359]], "relaxed_in": "r²SCAN+rVV10", "starting_structure": "a calculated one from the Alexandria database"}, "values": {"largest_r_pm_per_V": 3.05, "largest_n3r_pm_per_V": 88.9, "largest_n3r_over_the_permittivity_along_the_field_pm_per_V": 6.13, "of_the_largest_r": {"light_polarised": "at θ = 46° from z and φ = 45° from x", "field": "at θ = 77° from z and φ = 45° from x", "electrons_part_pm_per_V": 2.15, "ions_part_pm_per_V": 0.9, "clamped_permittivity_along_the_field": 15.1, "vibrations_that_give_most": [{"frequency_cm-1": 142, "part_pm_per_V": 0.6, "kinetic_energy": "56% on Se and 39% on Bi"}, {"frequency_cm-1": 186, "part_pm_per_V": 0.31, "kinetic_energy": "59% on Se and 40% on Cu"}]}, "of_the_largest_n3r_over_the_permittivity": {"light_polarised": "at θ = 54° from z and φ = 45° from x", "field": "at θ = 53° from z and φ = 45° from x", "refractive_index": 3.103, "r_pm_per_V": 2.78, "electrons_part_pm_per_V": 2.18, "ions_part_pm_per_V": 0.6, "clamped_permittivity_along_the_field": 13.5, "vibrations_that_give_most": [{"frequency_cm-1": 142, "part_pm_per_V": 0.47, "kinetic_energy": "56% on Se and 39% on Bi"}, {"frequency_cm-1": 176, "part_pm_per_V": -0.39, "kinetic_energy": "78% on Se and 21% on Bi"}]}, "r_pm_per_V": {"r41": 2.98, "r63": 1.29}, "electrons_parts_pm_per_V": {"r41": 2.01, "r63": 1.66}, "ions_parts_pm_per_V": {"r41": 0.97, "r63": -0.37}, "refractive_indices_for_light_polarised": {"across c": 3.212, "along c": 2.924}}, "ground_state": {"method": "r²SCAN+rVV10", "program": "dft", "energy_above_hull_meV_per_atom": 87, "magnetic_order": "none"}, "notes_on_the_results": {"notes": ["The electrons' response keeps r²SCAN's own gap, which is about 0.4 eV on its k-mesh, though a mesh can miss the band edges. The cell is clamped, as above its acoustic resonances, so the part that a piezoelectric strain adds is left out.", "The product n³r is largest for about the same light and field as r."]}, "run_times": {"this_property": ["r²SCAN DFPT Raman tensors and χ⁽²⁾ with their ground state (8 atoms, 4×4×4 k-mesh, 7×7×7 k-mesh for the density and further k-points of its own for the field's response): 2.7 min on 16 vCPUs (AMD EPYC).", "r²SCAN+rVV10 finite-difference Γ-point phonons with their ground state (8 atoms, 200 k-points): 48 s on 16 vCPUs (AMD EPYC).", "r²SCAN DFPT permittivity and Born charges with their ground state (8 atoms, 200 k-points, further k-points of its own for the field's response): 19 s on 16 vCPUs (AMD EPYC).", "Together these used 62 vCPU-minutes."]}}